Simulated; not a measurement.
{"formula": "CuSnIrS4", "space_group": "Imma", "property": "Mössbauer parameters", "of": {"nucleus": "193Ir"}, "method": {"name": "r²SCAN", "program": "dft", "known_error": "These runs use's own PAW data, which differ from the ground state's."}, "notes": ["Spin–orbit coupling is left out, which can move the gradients at and beside Sn and Ir. In our tests it moved some heavy elements' by next to nothing, and Bi's in Bi₂Se₃ by over half.", "The remaining notes are on the crystal's structure and ground state.", "r²SCAN puts Cu's and Ag's filled d levels too high, so such a compound's gap is typically 0.6 to 1.1 eV too narrow, and can close."], "values": {"sites": {"Ir": {"isomer_shift_mm_per_s": -0.92, "quadrupole_splitting_mm_per_s": 1.25, "Vzz_1e21_V_per_m2": 7.57, "asymmetry": 0.67, "Vzz_axis": "along a"}}}, "structure": {"cell": {"a": 7.199, "b": 7.225, "c": 10.12}, "sites": [["Cu", "4e", 0, 0.25, 0.6223], ["Sn", "4c", 0.25, 0.25, 0.25], ["Ir", "4a", 0, 0, 0], ["S", "8h", 0, 0.0011, 0.7647], ["S", "8i", 0.2207, 0.25, 0.0003]], "relaxed_in": "r²SCAN", "starting_structure": "a calculated one from the Alexandria database"}, "ground_state": {"method": "r²SCAN", "program": "dft", "energy_above_hull_meV_per_atom": 0, "magnetic_order": "none"}, "notes_on_the_results": {"notes": ["The parameters are for atoms at rest. Velocities are for the γ ray of 73 keV. The splitting has the sign of eQVzz, for the ground level's tabulated quadrupole moment Q of +751 mb (Stone, IAEA, INDC(NDS)-0833, 2021).", "By Löwdin's projections in the DFT code, Ir's d orbitals hold 7.84 electrons, and dxy + dx²−y² − (dxz + dyz)/2 − dz² is −0.01, with z along the axis of Vzz. These counts move charge from anions to cations, so they compare only between sites with like neighbours, and to about 0.03 electron. A positive imbalance makes Vzz more positive, but uneven p orbitals, which aren't counted, often outweigh it.", "The isomer shift is against Ir metal, from the density at the nucleus by a straight line that is fitted to the measured shifts of 7 sites. So few sites make the known error itself unsure, and five of them are complex ions, which we calculated in salts of our own choice."]}, "run_times": {"this_property": ["r²SCAN single point with electric field gradients (14 atoms, 144 k-points): 38 s on 4 vCPUs (Intel Xeon).", "r²SCAN single point (14 atoms, 144 k-points): 22 s on 4 vCPUs (AMD EPYC).", "Together these used 4.0 vCPU-minutes."]}}